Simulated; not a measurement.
{"formula": "Li2MoF6", "space_group": "P4_2/mnm", "property": "band gap and magnetic moments under pressure", "method": {"name": "r²SCAN+U (U = 2.7 eV on Mo), from cells of slightly less and more volume with the shape and atoms relaxed, at 0 K", "program": "dft", "known_error": "In our tests of r²SCAN on nine mostly stiff crystals without moments, the gap's dE/d ln V was on average 1.0 eV from the measured one and its dE/dP 7 meV per GPa, though a soft crystal's error per GPa can be many times that, and those tests say nothing of a magnet's slopes."}, "notes": ["The remaining notes are on the crystal's structure and ground state.", "The gap in r²SCAN+U may be too narrow, but a U on Mo or W can also open a gap in a crystal that is really a metal.", "r²SCAN+U can choose the wrong magnetic order, or give one to a crystal that really has none."], "caution": "Some of these results are doubtful; see the notes after them.", "values": {"gap_slope_with_pressure_meV_per_GPa": -7.8, "gap_slope_with_log_volume_eV": 0.44, "least_direct_gap_slope_with_log_volume_eV": -0.07, "log_moment_slope_with_log_volume": 0.02, "hydrostatic_bulk_modulus_GPa": 56.8}, "structure": {"cell": {"a": 4.644, "c": 9.221}, "sites": [["Li", "4e", 0, 0, 0.3356], ["Mo", "2a", 0, 0, 0], ["F", "4f", 0.2971, 0.2971, 0], ["F", "8j", 0.3051, 0.3051, 0.3367]], "relaxed_in": "r²SCAN+U (U = 2.7 eV on Mo)", "starting_structure": "a measured one from the Crystallography Open Database"}, "ground_state": {"method": "r²SCAN+U", "program": "dft", "energy_above_hull_meV_per_atom": 0, "band_gap_eV": 1.8, "magnetic_order": "ferromagnetic", "kind_of_order_is_decided_in_this_method": false}, "notes_on_the_results": {"notes": ["With 2% less and more volume (steps of 0.02 in ln V), and the shape and atoms relaxed, in the same magnetic order, the pressure changes by +1.20 and −1.07 GPa, which is a bulk modulus of 56.8 GPa. Each 1% of volume changes a by 0.34% and c by 0.33%.", "The r²SCAN+U gap changes by −9 meV when squeezed and by +8 meV when stretched, so dE/d ln V is 0.44 eV and dE/dP is −7.8 meV per GPa.", "The least direct gap changes by +1 meV when squeezed and by −2 meV when stretched, so its dE/d ln V is −0.07 eV and its dE/dP is 1.3 meV per GPa.", "The integral of the spin density's size, which is 0.23 μB per atom, changes by −0.04% when squeezed and by +0.04% when stretched, so d ln m/d ln V is 0.02. The net moment doesn't change.", "A small strain leads to a lower energy, so the structure may be unstable, and these results are for it with its symmetry kept.", "A slope of under 1 eV in the volume is within the method's error, so even its sign is unsure.", "The remaining notes are on the crystal's structure and ground state.", "The magnetic order is undecided, since the lowest states are too close to rank with confidence.", "The gap depends on the order: in r²SCAN+U and on the same k-points, another state, with opposed spins and no net moment, has a gap that is 0.08 eV wider."]}, "run_times": {"this_property": ["r²SCAN+U relaxation in a fixed cell, 5 runs (18 atoms, 192 k-points, spin-polarised): from 9 s (3 steps) to 26 s (4 steps) on 16 vCPUs (AMD EPYC), summing to 80 s.", "r²SCAN+U single point with band energies, 3 runs (18 atoms, 192 k-points, spin-polarised): from 7 s (bands at 31 k-points) to 15 s (bands at 30 k-points) on 16 vCPUs (AMD EPYC), summing to 36 s.", "Together these used 31 vCPU-minutes."]}}